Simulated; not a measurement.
{"series": "Core levels after adsorption of ammonia and the methylamines on amorphous HfO₂ with 6.7 OH per nm²", "what_changes": "the number of methyl groups", "about": "These values are gathered from the members' own records, and the series may have further members that aren't given here. A pair of members is compared in the methods that have both. The methods disagree on it if two put it in opposite orders, each by more than any stated margin, and it's otherwise too close to tell if one is within that margin. Signs are counted likewise. A percentage is null where the mean size is within the margin. Agreement between methods doesn't show that they're right.", "quantities": [{"quantity": "N 1s binding energy from the clean face's vacuum level, in eV", "methods_and_checks": ["Plane-wave PAW DFT in VASP 6.6.1, as the difference of total energies with and without a core hole, corrected on a surface for the hole's periodic images. Each functional takes the same structure, which r²SCAN+rVV10 in our DFT code relaxed, mostly from a learned potential's proposal. Each element's binding energies are tied to one measured line, so the functionals' agreement on their size shows little, and it's their changes between members that test them. The runs have a frozen core, and on our test molecules r²SCAN's 2p shifts of Al, Si, P and S were on average 6 to 7% larger than all-electron PySCF's, by up to 0.6 eV, and some metals' were off by as large a share or more. A small shift whose initial- and final-state parts nearly cancel can be off by a larger one. A member with unlike atoms of an element gives the sort that its note names. Unless the quantity names an element, that atom can be of another element from one member to the next, as the one that binds comes first. Outside metals each face has its own zero, its vacuum level, so a change of binding energy between faces includes that of their potentials, and spectra wouldn't show it as it stands. Members can differ in their site and coverage, and their own records have the known errors."], "members": [{"member": "NH3", "note": "1s of N in NH3, bonded to 3 H, and to Hf of the surface; its sort is unchecked against measurements", "r²SCAN": 405.18, "HSE06": 405.23, "PBEsol": 405.06}, {"member": "MeNH2", "note": "1s of N in MeNH2, bonded to 2 H and C, and to Hf of the surface; its sort is unchecked against measurements", "r²SCAN": 404.91, "HSE06": 404.97, "PBEsol": 404.85}, {"member": "HNMe2", "note": "1s of N in HNMe2, bonded to H and 2 C, and to Hf of the surface; its sort is unchecked against measurements", "r²SCAN": 404.76, "HSE06": 404.84, "PBEsol": 404.77}, {"member": "NMe3", "note": "1s of N in NMe3, bonded to 3 C, and to Hf of the surface; its sort is unchecked against measurements", "r²SCAN": 404.65, "HSE06": 404.72, "PBEsol": 404.73}], "agreement": {"margin": 0.1, "all methods": {"on_each_member's_sign": {"agree": 4, "disagree": 0}, "on_each_pair's_order": {"agree": 4, "disagree": 0, "too_close_to_tell": 2}}, "HSE06 against r²SCAN": {"on_each_member's_sign": {"agree": 4, "disagree": 0}, "on_each_pair's_order": {"agree": 6, "disagree": 0}, "mean_difference": 0.065, "mean_absolute_difference_as_percent_of_the_mean_size": 0.0, "mean_absolute_difference_in_changes_between_members_as_percent_of_their_mean_size": 5.7}, "PBEsol against r²SCAN": {"on_each_member's_sign": {"agree": 4, "disagree": 0}, "on_each_pair's_order": {"agree": 4, "disagree": 0, "too_close_to_tell": 2}, "mean_difference": -0.0225, "mean_absolute_difference_as_percent_of_the_mean_size": 0.0, "mean_absolute_difference_in_changes_between_members_as_percent_of_their_mean_size": 38.5}}}, {"quantity": "shift of the named atom's line from the free molecule's, in eV", "methods_and_checks": ["Plane-wave PAW DFT in VASP 6.6.1, as the difference of total energies with and without a core hole, corrected on a surface for the hole's periodic images. Each functional takes the same structure, which r²SCAN+rVV10 in our DFT code relaxed, mostly from a learned potential's proposal. Each element's binding energies are tied to one measured line, so the functionals' agreement on their size shows little, and it's their changes between members that test them. The runs have a frozen core, and on our test molecules r²SCAN's 2p shifts of Al, Si, P and S were on average 6 to 7% larger than all-electron PySCF's, by up to 0.6 eV, and some metals' were off by as large a share or more. A small shift whose initial- and final-state parts nearly cancel can be off by a larger one. A member with unlike atoms of an element gives the sort that its note names. Unless the quantity names an element, that atom can be of another element from one member to the next, as the one that binds comes first. Outside metals each face has its own zero, its vacuum level, so a change of binding energy between faces includes that of their potentials, and spectra wouldn't show it as it stands. Members can differ in their site and coverage, and their own records have the known errors."], "members": [{"member": "NH3", "note": "1s of N in NH3, bonded to 3 H, and to Hf of the surface; counted from free NH3's N bonded to 3 H; its sort is unchecked against measurements", "r²SCAN": -0.34, "HSE06": -0.29, "PBEsol": -0.46}, {"member": "MeNH2", "note": "1s of N in MeNH2, bonded to 2 H and C, and to Hf of the surface; counted from free MeNH2's N bonded to 2 H and C; its sort is unchecked against measurements", "r²SCAN": -0.19, "HSE06": -0.14, "PBEsol": -0.29}, {"member": "HNMe2", "note": "1s of N in HNMe2, bonded to H and 2 C, and to Hf of the surface; counted from free HNMe2's N bonded to H and 2 C; its sort is unchecked against measurements", "r²SCAN": -0.1, "HSE06": -0.03, "PBEsol": -0.19}, {"member": "NMe3", "note": "1s of N in NMe3, bonded to 3 C, and to Hf of the surface; counted from free NMe3's N bonded to 3 C; its sort is unchecked against measurements", "r²SCAN": -0.1, "HSE06": -0.07, "PBEsol": -0.19}], "agreement": {"margin": 0.1, "all methods": {"on_each_member's_sign": {"agree": 2, "disagree": 0, "too_close_to_tell": 2}, "on_each_pair's_order": {"agree": 3, "disagree": 0, "too_close_to_tell": 3}}, "HSE06 against r²SCAN": {"on_each_member's_sign": {"agree": 2, "disagree": 0, "too_close_to_tell": 2}, "on_each_pair's_order": {"agree": 3, "disagree": 0, "too_close_to_tell": 3}, "mean_difference": 0.05, "mean_absolute_difference_as_percent_of_the_mean_size": 27.4, "mean_absolute_difference_in_changes_between_members_as_percent_of_their_mean_size": 14.8}, "PBEsol against r²SCAN": {"on_each_member's_sign": {"agree": 2, "disagree": 0, "too_close_to_tell": 2}, "on_each_pair's_order": {"agree": 3, "disagree": 0, "too_close_to_tell": 3}, "mean_difference": -0.1, "mean_absolute_difference_as_percent_of_the_mean_size": 54.8, "mean_absolute_difference_in_changes_between_members_as_percent_of_their_mean_size": 12.3}}}, {"quantity": "shift from the substrate's own line, of a surface atom that the species has changed, in eV", "methods_and_checks": ["Plane-wave PAW DFT in VASP 6.6.1, as the difference of total energies with and without a core hole, corrected on a surface for the hole's periodic images. Each functional takes the same structure, which r²SCAN+rVV10 in our DFT code relaxed, mostly from a learned potential's proposal. Each element's binding energies are tied to one measured line, so the functionals' agreement on their size shows little, and it's their changes between members that test them. The runs have a frozen core, and on our test molecules r²SCAN's 2p shifts of Al, Si, P and S were on average 6 to 7% larger than all-electron PySCF's, by up to 0.6 eV, and some metals' were off by as large a share or more. A small shift whose initial- and final-state parts nearly cancel can be off by a larger one. A member with unlike atoms of an element gives the sort that its note names. Unless the quantity names an element, that atom can be of another element from one member to the next, as the one that binds comes first. Outside metals each face has its own zero, its vacuum level, so a change of binding energy between faces includes that of their potentials, and spectra wouldn't show it as it stands. Members can differ in their site and coverage, and their own records have the known errors."], "members": [{"member": "NH3", "note": "4f7/2 of surface Hf bonded to 6 O, and to N of the species; its sort is unchecked against measurements", "r²SCAN": 0.24, "HSE06": 0.25, "PBEsol": 0.22}, {"member": "MeNH2", "note": "4f7/2 of surface Hf bonded to 6 O, and to N of the species; its sort is unchecked against measurements", "r²SCAN": 0.21, "HSE06": 0.23, "PBEsol": 0.19}, {"member": "HNMe2", "note": "4f7/2 of surface Hf bonded to 6 O, and to N of the species; its sort is unchecked against measurements", "r²SCAN": 0.19, "HSE06": 0.2, "PBEsol": 0.16}, {"member": "NMe3", "note": "4f7/2 of surface Hf bonded to 6 O, and to N of the species; its sort is unchecked against measurements", "r²SCAN": 0.25, "HSE06": 0.27, "PBEsol": 0.22}], "agreement": {"margin": 0.1, "all methods": {"on_each_member's_sign": {"agree": 4, "disagree": 0}, "on_each_pair's_order": {"agree": 0, "disagree": 0, "too_close_to_tell": 6}}, "HSE06 against r²SCAN": {"on_each_member's_sign": {"agree": 4, "disagree": 0}, "on_each_pair's_order": {"agree": 0, "disagree": 0, "too_close_to_tell": 6}, "mean_difference": 0.015, "mean_absolute_difference_as_percent_of_the_mean_size": 6.7, "mean_absolute_difference_in_changes_between_members_as_percent_of_their_mean_size": null}, "PBEsol against r²SCAN": {"on_each_member's_sign": {"agree": 4, "disagree": 0}, "on_each_pair's_order": {"agree": 0, "disagree": 0, "too_close_to_tell": 6}, "mean_difference": -0.025, "mean_absolute_difference_as_percent_of_the_mean_size": 11.2, "mean_absolute_difference_in_changes_between_members_as_percent_of_their_mean_size": null}}}, {"quantity": "C 1s binding energy from the clean face's vacuum level, in eV", "methods_and_checks": ["Plane-wave PAW DFT in VASP 6.6.1, as the difference of total energies with and without a core hole, corrected on a surface for the hole's periodic images. Each functional takes the same structure, which r²SCAN+rVV10 in our DFT code relaxed, mostly from a learned potential's proposal. Each element's binding energies are tied to one measured line, so the functionals' agreement on their size shows little, and it's their changes between members that test them. The runs have a frozen core, and on our test molecules r²SCAN's 2p shifts of Al, Si, P and S were on average 6 to 7% larger than all-electron PySCF's, by up to 0.6 eV, and some metals' were off by as large a share or more. A small shift whose initial- and final-state parts nearly cancel can be off by a larger one. A member with unlike atoms of an element gives the sort that its note names. Unless the quantity names an element, that atom can be of another element from one member to the next, as the one that binds comes first. Outside metals each face has its own zero, its vacuum level, so a change of binding energy between faces includes that of their potentials, and spectra wouldn't show it as it stands. Members can differ in their site and coverage, and their own records have the known errors."], "members": [{"member": "MeNH2", "note": "1s of C in MeNH2, bonded to 3 H and N; its sort is unchecked against measurements", "r²SCAN": 290.83, "HSE06": 290.88, "PBEsol": 290.7}, {"member": "HNMe2", "note": "1s of C in HNMe2, bonded to 3 H and N; its sort is unchecked against measurements", "r²SCAN": 290.77, "HSE06": 290.82, "PBEsol": 290.68}, {"member": "NMe3", "note": "1s of C in NMe3, bonded to 3 H and N; its sort is unchecked against measurements", "r²SCAN": 290.36, "HSE06": 290.41, "PBEsol": 290.26}], "agreement": {"margin": 0.1, "all methods": {"on_each_member's_sign": {"agree": 3, "disagree": 0}, "on_each_pair's_order": {"agree": 2, "disagree": 0, "too_close_to_tell": 1}}, "HSE06 against r²SCAN": {"on_each_member's_sign": {"agree": 3, "disagree": 0}, "on_each_pair's_order": {"agree": 2, "disagree": 0, "too_close_to_tell": 1}, "mean_difference": 0.05, "mean_absolute_difference_as_percent_of_the_mean_size": 0.0, "mean_absolute_difference_in_changes_between_members_as_percent_of_their_mean_size": 0.0}, "PBEsol against r²SCAN": {"on_each_member's_sign": {"agree": 3, "disagree": 0}, "on_each_pair's_order": {"agree": 2, "disagree": 0, "too_close_to_tell": 1}, "mean_difference": -0.107, "mean_absolute_difference_as_percent_of_the_mean_size": 0.0, "mean_absolute_difference_in_changes_between_members_as_percent_of_their_mean_size": 8.5}}}]}